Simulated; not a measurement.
{"formula": "SrBi2HfO6", "space_group": "R3", "property": "band gap under pressure", "method": {"name": "r²SCAN, from cells of slightly less and more volume with the shape and atoms relaxed, at 0 K", "program": "dft", "known_error": "In our tests of r²SCAN on nine mostly stiff crystals without moments, the gap's dE/d ln V was on average 1.0 eV from the measured one and its dE/dP 7 meV per GPa, though a soft crystal's error per GPa can be many times that."}, "notes": ["The slopes leave out spin–orbit coupling, which can change them.", "The remaining notes are on the crystal's structure and ground state.", "With spin–orbit coupling a gap in r²SCAN is usually too narrow, so it needn't be nearer the real one than the gap without."], "caution": "Some of these results are doubtful; see the notes after them.", "values": {"gap_slope_with_pressure_meV_per_GPa": -5.9, "gap_slope_with_log_volume_eV": 0.35, "least_direct_gap_slope_with_log_volume_eV": 1.06, "hydrostatic_bulk_modulus_GPa": 59.8}, "structure": {"cell": {"a": 6.014, "c": 15.065}, "sites": [["Sr", "3a", 0, 0, 0], ["Bi", "3a", 0, 0, 0.2216], ["Bi", "3a", 0, 0, 0.7212], ["Hf", "3a", 0, 0, 0.5128], ["O", "9b", 0.0681, 0.3282, 0.1224], ["O", "9b", 0.0783, 0.6708, 0.2823]], "relaxed_in": "r²SCAN", "starting_structure": "a calculated one from the Alexandria database"}, "ground_state": {"method": "r²SCAN", "program": "dft", "energy_above_hull_meV_per_atom": 103, "band_gap_eV": 3.49, "band_gap_with_spin_orbit_eV": 2.83, "magnetic_order": "none"}, "notes_on_the_results": {"notes": ["With 2% less and more volume (steps of 0.02 in ln V), and the shape and atoms relaxed, the pressure changes by +1.40 and −0.99 GPa, which is a bulk modulus of 59.8 GPa. Each 1% of volume changes a by 0.20% and c by 0.60%.", "The r²SCAN gap changes by −6 meV when squeezed and by +8 meV when stretched, so dE/d ln V is 0.35 eV and dE/dP is −5.9 meV per GPa.", "The least direct gap changes by −18 meV when squeezed and by +24 meV when stretched, so its dE/d ln V is 1.06 eV and its dE/dP is −17.8 meV per GPa.", "In this method a strain lowers the structure's energy, so it is mechanically unstable, and these results are for it with its symmetry kept.", "A slope of under 1 eV in the volume is within the method's error, so even its sign is unsure.", "The remaining notes are on the crystal's structure and ground state.", "Without spin–orbit coupling, a wide gap in r²SCAN of an oxide of Bi is typically within about 10% of the measured edge of absorption."]}, "run_times": {"this_property": ["r²SCAN relaxation in a fixed cell, 5 runs (10 atoms, 6×6×6 k-mesh): from 8 s (3 steps) to 14 s (7 steps) on 16 vCPUs (AMD EPYC), summing to 56 s.", "r²SCAN single point with band energies, 3 runs (10 atoms, 4×4×4 k-mesh, bands at 46 k-points): 19 to 20 s each on 4 vCPUs (Intel Xeon), summing to 59 s.", "Together these used 19 vCPU-minutes."]}}